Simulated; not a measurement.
{"formula": "Li6Si2O7", "space_group": "P-42_1m", "property": "Seebeck coefficient against doping and temperature", "of": {"carriers": "electrons"}, "method": {"name": "Boltzmann equation at a constant relaxation time, on HSE06's bands with spin–orbit coupling, as our own script fitted them to its levels and r²SCAN's", "program": "The DFT code and BoltzTraP2 26.3.1", "known_error": "In our only tests with gaps over 1 eV in r²SCAN, on three oxides and TiCoSb, whose gaps reach 2.2 eV, it fell short of all 14 measured coefficients, typically by a third."}, "notes": ["BoltzTraP2 interpolated the bands from 63 k-points that symmetry leaves distinct, and misses further points near the edges by about 3 meV.", "Each mass is that of one parabolic band with as many electrons and the same conductivity or Seebeck coefficient.", "The values without an axis are for grains of all orientations side by side.", "While one sign of carrier conducts, the coefficient depends on how the relaxation time changes with energy, and not on its length. The second set of values has scattering in proportion to the density of states, which in doped crystals missed measurements by more, nearly always falling short, and sometimes had the wrong sign.", "The highest power factor is sought among the dopings of 10¹⁷ to 10²¹ per cm³ that give the coefficient the carriers' own sign, and leave the Fermi level within 0.5 eV of the gap.", "Doping only moves the Fermi level in the static crystal's bands, which is crude at 10²¹ per cm³. Phonon drag and polarons are left out, and whether the crystal can be so doped or so heated isn't calculated.", "The remaining notes are on the crystal's structure and ground state.", "The gap in r²SCAN is typically 20 to 30% too narrow, by our tests."], "structure": {"cell": {"a": 7.693, "c": 4.83}, "sites": [["Li", "4e", 0.1109, 0.6109, 0.1854], ["Li", "8f", 0.0827, 0.136, 0.2036], ["Si", "4e", 0.3558, 0.8558, 0.3212], ["O", "2c", 0, 0.5, 0.8157], ["O", "4e", 0.3692, 0.8692, 0.656], ["O", "8f", 0.0985, 0.1635, 0.7897]], "relaxed_in": "r²SCAN", "starting_structure": "a measured one from the Crystallography Open Database"}, "values": {"net_doping_per_cm3": [1e+18, 1e+19, 1e+20, 1e+21], "seebeck_coefficient_microvolt_per_K": {"300 K": [-436, -243, -86, -24], "600 K": [-527, -330, -149, -45], "900 K": [-581, -384, -195, -62]}, "seebeck_coefficient_with_scattering_by_density_of_states_microvolt_per_K": {"300 K": [-386, -198, -58, -14], "600 K": [-477, -282, -108, -24], "900 K": [-529, -332, -148, -31]}, "seebeck_coefficient_by_axis_microvolt_per_K": {"a": {"300 K": [-436, -244, -87, -26], "600 K": [-528, -331, -150, -47], "900 K": [-582, -385, -197, -64]}, "c": {"300 K": [-435, -242, -85, -19], "600 K": [-525, -328, -147, -38], "900 K": [-577, -380, -191, -56]}}, "conductivity_over_relaxation_time_1e18_per_ohm_m_s": {"300 K": [0.043, 0.43, 4.2, 35], "600 K": [0.042, 0.42, 4.1, 35], "900 K": [0.041, 0.4, 4.0, 34]}, "conductivity_over_relaxation_time_by_axis_1e18_per_ohm_m_s": {"a": {"300 K": [0.046, 0.46, 4.5, 40], "600 K": [0.045, 0.45, 4.4, 39], "900 K": [0.044, 0.44, 4.3, 39]}, "c": {"300 K": [0.037, 0.37, 3.5, 27], "600 K": [0.036, 0.36, 3.4, 26], "900 K": [0.034, 0.34, 3.3, 26]}}, "fermi_level_above_the_conduction_band_bottom_eV": {"300 K": [-0.06, 0.0, 0.12, 0.5], "600 K": [-0.19, -0.06, 0.1, 0.5], "900 K": [-0.33, -0.15, 0.06, 0.49]}, "conductivity_mass_in_electron_masses": {"300 K": [0.65, 0.65, 0.67, 0.8], "600 K": [0.67, 0.67, 0.69, 0.8], "900 K": [0.7, 0.7, 0.71, 0.82]}, "seebeck_mass_in_electron_masses": {"300 K": [0.64, 0.64, 0.65, 0.79], "600 K": [0.65, 0.65, 0.65, 0.75], "900 K": [0.66, 0.66, 0.66, 0.7]}, "highest_power_factor_over_relaxation_time_1e10_W_per_m_K2_s": {"300 K": 3.3, "600 K": 9.1, "900 K": 17}, "doping_at_that_power_factor_per_cm3": {"300 K": 5e+19, "600 K": 1e+20, "900 K": 3e+20}, "seebeck_coefficient_at_that_power_factor_microvolt_per_K": {"300 K": -130, "600 K": -136, "900 K": -132}, "gap_of_these_bands_eV": 6.71}, "ground_state": {"method": "r²SCAN", "program": "dft", "energy_above_hull_meV_per_atom": 16, "magnetic_order": "none"}, "notes_on_the_results": {"notes": ["The bands are r²SCAN's, corrected by a fit to HSE06's own levels at 37 k-points. Near the edges the fit misses a point that is left out of it by about 3 meV, on average.", "The bands have a gap of 6.71 eV, against a gap of 5.59 eV in r²SCAN with spin–orbit coupling.", "Within 0.3 eV of their bottom, the conduction bands have minima at Γ (one valley)."]}, "run_times": {"this_property": ["r²SCAN+SOC single point with band energies, 4 runs (30 atoms, 45 k-points): from 17 s (bands at 7 k-points) to 63 s (bands at 62 k-points) on 16 vCPUs (AMD EPYC), summing to 2.0 min.", "Gaussian-process model of a hybrid's correction to the bands, 3 runs: 1 to 2 s each on 4 vCPUs (Intel Xeon), summing to 4 s.", "HSE06+SOC single point with band energies, 2 runs (30 atoms, 16 k-points, light settings): 3.8 min (bands at 12 k-points) and 4.4 min (bands at 18 k-points) on 16 vCPUs (AMD EPYC).", "BoltzTraP2, band interpolation and Boltzmann transport (30 atoms, 30 bands, 63 irreducible k-points): 6 s on 4 vCPUs (Intel Xeon).", "BoltzTraP2, band interpolation and search for valleys (30 atoms, 30 bands, 63 irreducible k-points): 2 s on 4 vCPUs (Intel Xeon).", "Together these used 2.7 vCPU-hours."]}}